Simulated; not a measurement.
{"property": "segregation of a dopant, solute or vacancy to a planar fault", "host": "Cu", "host_structure": "fcc", "fault": "coherent twin boundary on (1 1 1)", "guest": "Te on a site of Cu", "series": ["Guests on sites of Cu at the coherent twin boundary on (1 1 1) in fcc Cu"], "definition": "A segregation energy is that of the cell with the guest at a site, less that with it at the reference, 8.3 Å from the fault's middle. A negative one means that the fault binds the guest.", "method": "r²SCAN, with plane waves and PAW, in a fixed periodic cell of 192 sites, in which the faults lie 17 Å apart and the guest 8.8 Å from its images. The learned potential PET-MAD, which knows no charge, relaxed 15 starts, with the guest or its neighbours pushed off each site. r²SCAN relaxed every atom, from each ideal site, keeping each start's symmetry. The plane waves faded out smoothly about a cutoff of 450 eV, with Gaussian smearing of 0.2 eV, and energies are taken to zero width. It was relaxed on 4×4×1 k-points, and its energy is on 7×7×2. The DFT code's search for lower electronic states ran on each final structure, on the coarser mesh, and included magnetic ones. PBEsol and RPBE repeated the main sites as single points on r²SCAN's structures, at 360 and 360 eV. The structures were scaled by 0.997 for PBEsol and 1.027 for RPBE, which brings the pure host to that functional's own volume. There is no spin–orbit coupling, and no vibration or temperature. Neighbours are listed out to 3.08 Å, or to 1.22 times the nearest one's distance if that is more.", "known_errors": "No segregation energy has been checked directly. The changes that they imply in an intrinsic fault's energy missed their check against four measured alloys of Cu and Ag, with 5 to 10% of solute: all fell, as measured, but the median error was 75% (8 mJ/m²), and the three of Cu fell too far. Wider or longer cells, or denser k-meshes, moved the energies of ten substitutional solutes in nonmagnetic elemental metals by 0.005 eV (5%) on average, and at most by 0.02. Larger cells weren't tried in compounds. A search with three times the starts and no symmetry changed one of 13 cases drawn at random, none of them an interstitial, by over 0.01 eV. That was Ni in TiN, by 0.06, which can leave its site in several directions. A metal's expansion is an estimate, corrected by the finer mesh's stress and a guessed stiffness, and can differ by 0.05 Å from its relaxed structure's.", "segregation_energy_on_the_site_nearest_the_fault's_middle_eV": {"r2SCAN": -0.081, "PBEsol": -0.081, "RPBE": -0.066}, "agreement": "The methods agree on the sign. They span 0.015, or 20% of their mean size.", "sites": [{"height_ang": 0.0, "segregation_energy_eV": {"r2SCAN": -0.081, "PBEsol": -0.081, "RPBE": -0.066}, "r2SCAN": {"without_the_guest": {"stacking": "hexagonal", "neighbours_ang": "12 Cu at 2.530", "bader_charge_e": 0.0}, "neighbours_ang": "6 Cu at 2.619, 6 Cu at 2.654", "move_off_the_site_ang": 0.0, "bader_charge_e": -0.15, "segregation_on_the_coarser_mesh_eV": -0.071}}, {"height_ang": -2.07, "segregation_energy_eV": {"r2SCAN": -0.079, "PBEsol": -0.082, "RPBE": -0.063}, "r2SCAN": {"without_the_guest": {"stacking": "cubic", "neighbours_ang": "9 Cu at 2.528, 3 Cu at 2.532", "bader_charge_e": 0.0}, "neighbours_ang": "6 Cu at 2.619, 3 Cu at 2.650, 3 Cu at 2.655", "move_off_the_site_ang": 0.01, "bader_charge_e": -0.15, "segregation_on_the_coarser_mesh_eV": -0.065}}, {"height_ang": -4.13, "segregation_energy_eV": {"r2SCAN": -0.004}, "r2SCAN": {"without_the_guest": {"stacking": "cubic", "neighbours_ang": "12 Cu at 2.528", "bader_charge_e": 0.0}, "neighbours_ang": "6 Cu at 2.619, 6 Cu at 2.652", "move_off_the_site_ang": 0.0, "bader_charge_e": -0.15, "segregation_on_the_coarser_mesh_eV": -0.002}}, {"height_ang": -6.2, "segregation_energy_eV": {"r2SCAN": 0.0}, "r2SCAN": {"without_the_guest": {"stacking": "cubic", "neighbours_ang": "12 Cu at 2.528", "bader_charge_e": 0.0}, "neighbours_ang": "6 Cu at 2.619, 6 Cu at 2.653", "move_off_the_site_ang": 0.0, "bader_charge_e": -0.15, "segregation_on_the_coarser_mesh_eV": -0.007}}, {"height_ang": -8.26, "role": "the reference", "stands_at_eV": 0.0, "r2SCAN": {"without_the_guest": {"stacking": "cubic", "neighbours_ang": "12 Cu at 2.528", "bader_charge_e": 0.0}, "neighbours_ang": "6 Cu at 2.619, 6 Cu at 2.653", "move_off_the_site_ang": 0.0, "bader_charge_e": -0.15}}], "change_in_the_fault's_energy_for_each_percent_of_those_sites_mJ_per_m2": {"about": "It's an estimate for dilute guests spread at random, with no segregation. One part sums the energies on the 5 atomic planes of Cu nearest the fault, and is uncertain by about 0.7, from the reference alone. The other is from the fault's own stress, as each per cent changes the lattice by +0.393%, taken as alike along all axes.", "r2SCAN": -6.5, "its_parts": {"from_the_sites": -7.1, "from_the_lattice": 0.7}}, "relaxation_volume_at_the_reference_from_the_cell's_pressure_r2SCAN_ang3": 13.5, "clean_fault_r2SCAN": {"energy_mJ_per_m2": 24.3, "expansion_along_the_normal_ang": 0.01, "volume_for_each_site_ang3": 11.43}, "perfect_crystal_r2SCAN": {"space_group": "Fm-3m (225)", "unstrained_cell_to_which_the_indices_refer": {"a_ang": 3.576, "b_ang": 3.576, "c_ang": 3.576, "alpha": 90.0, "beta": 90.0, "gamma": 90.0}, "bulk_modulus_at_fixed_shape_and_sites_GPa": 162}, "structures_r2SCAN": {"about": "The atoms are those nearest the guest, in Å from it, with z along the fault's normal.", "cell_ang": [[7.585, -4.379, 0.0], [0.0, 8.759, 0.0], [0.0, 0.0, 33.043]], "at_a_height_of_0.0_ang": ["Te 0.000 0.000 0.000", "Cu 1.317 2.264 0.000", "Cu 2.619 0.008 0.000", "Cu -1.303 -2.273 0.000", "Cu 1.303 -2.273 0.000", "Cu -2.619 0.008 0.000", "Cu -1.317 2.264 0.000", "Cu -1.311 0.757 -2.180", "Cu -1.311 0.757 2.180", "Cu 0.000 -1.513 -2.180", "Cu 0.000 -1.513 2.180", "Cu 1.311 0.757 -2.180", "Cu 1.311 0.757 2.180", "Cu -2.535 -1.463 -2.104", "Cu -2.535 -1.463 2.104", "Cu 2.535 -1.463 -2.104", "Cu 2.535 -1.463 2.104", "Cu 0.000 2.927 -2.104", "Cu 0.000 2.927 2.104", "Cu -3.786 -2.186 0.000", "Cu 0.000 4.372 0.000", "Cu 3.786 -2.186 0.000", "Cu -2.541 2.927 -2.099", "Cu -2.541 2.927 2.099", "Cu 1.264 -3.664 -2.099", "Cu 1.264 -3.664 2.099", "Cu -1.267 -0.731 -4.192", "Cu -1.267 -0.731 4.192", "Cu 0.000 1.463 -4.192", "Cu 0.000 1.463 4.192"], "at_the_reference": ["Te 0.000 0.000 0.000", "Cu 1.310 2.268 0.000", "Cu 2.619 0.000 0.000", "Cu -1.310 -2.268 0.000", "Cu 1.310 -2.268 0.000", "Cu -2.619 0.000 0.000", "Cu -1.310 2.268 0.000", "Cu 1.311 0.757 -2.178", "Cu -1.311 -0.757 2.178", "Cu 1.311 -0.757 2.178", "Cu 0.000 -1.514 -2.178", "Cu 0.000 1.514 2.178", "Cu -1.311 0.757 -2.178", "Cu 2.537 1.465 2.104", "Cu -2.537 -1.465 -2.104", "Cu 0.000 -2.930 2.104", "Cu 2.537 -1.465 -2.104", "Cu -2.537 1.465 2.104", "Cu 0.000 2.930 -2.104", "Cu 3.793 2.190 0.000", "Cu 0.000 4.379 0.000", "Cu 3.793 -2.190 0.000", "Cu 2.539 -2.927 2.094", "Cu 1.265 -3.663 -2.094", "Cu -1.265 3.663 2.094", "Cu -2.539 2.927 -2.094", "Cu 1.267 0.731 4.190", "Cu -1.267 -0.731 -4.190", "Cu 0.000 -1.463 4.190", "Cu 1.267 -0.731 -4.190"]}, "run_times": ["r²SCAN relaxation of the perfect crystal, in the DFT code (1 atoms): 12 s on 8 vCPUs (AMD EPYC).", "r²SCAN relaxation of a fault, with single points of it and of the perfect crystal, in the DFT code, in which at least one calculation stopped for want of memory (16 atoms): 551 s on 16 vCPUs (AMD EPYC).", "a search of a guest's sites and forms on the learned potential PET-MAD (192 atoms): 66 s on 16 vCPUs (Intel Xeon).", "r²SCAN runs of the wide cell without a guest, in the DFT code, 2 runs (192 atoms): 67 to 359 s each on 16 vCPUs (AMD EPYC).", "r²SCAN relaxation and single point of a guest at one site, in the DFT code, 5 runs (192 atoms): 1,347 to 2,951 s each on 16 vCPUs (AMD EPYC).", "PBEsol search for the perfect crystal's volume, in the DFT code (1 atoms): 4 s on 8 vCPUs (AMD EPYC).", "PBEsol single points on r²SCAN's structures, in the DFT code, 3 runs (192 atoms): 563 to 1,378 s each on 16 vCPUs (AMD EPYC).", "RPBE search for the perfect crystal's volume, in the DFT code (1 atoms): 6 s on 8 vCPUs (AMD EPYC).", "RPBE single points on r²SCAN's structures, in the DFT code, 3 runs (192 atoms): 368 to 618 s each on 16 vCPUs (AMD EPYC)."]}